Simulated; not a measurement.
{"material": "amorphous Ge₂₅Si₁₈Te₃₉S₁₈", "family": "selector and phase-change alloys", "design": {"base": "Te", "second": "Ge", "second_percent": 25, "third": "Si", "third_percent": 18, "fourth": "S", "fourth_percent": 18}, "nominal_atomic_percent": {"Ge": 25.0, "S": 18.0, "Si": 18.0, "Te": 39.0}, "method": "One cell of this glass, which learned potentials quenched from the melt and DFT then relaxed. One cell's values scatter about the glass's. The melts were cooled under a load, which was chosen to bring six trial glasses near their measured densities. So fast a quench leaves more disorder than a real glass has, and the composition may really crystallise or unmix. VASP then calculated the cells in r²SCAN+rVV10 at one k-point, without spin. A cell counts as relaxed if no force is over 0.15 eV/Å. A learned potential proposes how the ions follow a strain or a field, and directions in which it slides are pinned. That can leave one cell's modulus a fifth too high. The moduli are Voigt's averages, an upper bound. Neighbours are counted within 0.4 Å of the sum of their covalent radii but not across four-membered rings, and their means are over the atoms. The mean bond length averages each kind of bond's median. The formation energy is from the elements' crystals and molecules, whose runs had their own cutoff and k-meshes, with no correction. The electrons' responses are plain r²SCAN's. The spectrum is of independent electrons on a finer mesh, with the empty bands raised by HSE06's shift. Tauc's line is fitted where α is 100,000 to 400,000 per cm. The index is at 1550 nm, from that spectrum alone. The index leaves out the defects' absorption, below the Tauc gap or under 0.25 eV in r²SCAN. A nearly gapless cell's index can be a fifth from the others'.", "check_against_measurements": {"summary": "Against measurements on chalcogenide films and glasses, this method's mean error, and its root-mean-square error in a change, were: density 3% low and 4% (32 cases, and 1 with no value); Young's modulus 14% low and 20% (32 cases); index 7% high and 11% (18 cases); dielectric constant κ 4% high and 24% (8 cases, and 2 with no value); Tauc gap 22% low and 29% (27 cases). Over amorphous materials of all sorts, they were 1% high and 2% for 50 bond lengths, and 1% high and 13% for 53 coordination numbers. Between like materials the Tauc gap did no better than predicting no change. There were too few cases to judge dielectric constant κ. No formation energy or thermal conductivity was compared.", "properties": {"density": {"bar": "met", "least_change_taken_as_resolved": "10%"}, "Young's modulus": {"bar": "missed, with an error in a change of 20%, against a bar of 13% and 44% for predicting no change", "least_change_taken_as_resolved": "22%"}, "refractive index": {"bar": "missed, with an error in a change of 11%, against a bar of 3.5% and 22% for predicting no change", "least_change_taken_as_resolved": "13%"}, "mean bond length": {"bar": "missed, with an error in a change of 2.7% among films, against a bar of 2% and 22% for predicting no change", "least_change_taken_as_resolved": "4%"}, "mean coordination number": {"bar": "missed, with an error in a change of 13% (15% among films), against a bar of 10% and 69% for predicting no change", "least_change_taken_as_resolved": "17%"}}, "failed": {"Tauc gap, between like materials": "an error in a change of 29%, against a bar of 9% and 24% for predicting no change"}}, "atoms_in_the_cell": {"Ge": 25, "S": 18, "Si": 18, "Te": 39}, "density_g_per_cm3": 4.19, "youngs_modulus_gpa": 18.826, "mean_coordination": 2.84, "mean_bond_length_angstrom": 2.504, "formation_energy_ev_per_atom": -0.115, "bulk_modulus_gpa": 15.534, "shear_modulus_gpa": 7.252, "failures": [], "structure_from_the_learned_potential": {"cubic_cell_side_angstrom": 14.534, "positions_angstrom": {"Ge": [[5.617, 11.297, 13.21], [5.615, 3.423, 11.999], [1.835, 3.762, 10.29], [1.729, 2.79, 0.117], [0.803, 0.169, 9.898], [0.763, 5.828, 6.624], [0.305, 11.835, 1.278], [4.064, 8.078, 14.508], [1.002, 10.05, 9.804], [12.818, 13.262, 0.609], [3.342, 8.329, 6.963], [5.21, 8.847, 10.454], [3.43, 7.489, 9.362], [10.05, 3.588, 6.474], [2.0, 6.189, 10.841], [10.588, 6.296, 10.541], [12.911, 4.142, 9.061], [2.306, 11.275, 11.632], [1.54, 10.295, 4.626], [0.822, 0.33, 2.651], [2.582, 6.42, 13.245], [2.703, 0.964, 13.113], [3.605, 2.209, 11.159], [3.562, 13.378, 3.411], [1.952, 2.743, 4.847]], "S": [[11.993, 3.857, 2.344], [8.535, 5.297, 0.023], [13.027, 14.487, 9.716], [7.975, 8.17, 1.225], [10.614, 10.47, 0.674], [5.454, 2.454, 6.631], [11.422, 5.502, 12.623], [9.938, 8.445, 11.376], [10.417, 8.945, 7.815], [6.169, 13.949, 7.485], [5.934, 10.465, 2.347], [7.081, 2.052, 9.771], [3.936, 0.73, 9.482], [11.323, 7.068, 1.046], [9.332, 11.455, 9.595], [9.102, 5.619, 3.481], [7.892, 0.217, 12.304], [7.055, 2.181, 0.822]], "Si": [[5.671, 1.28, 8.399], [13.125, 3.934, 4.157], [9.425, 14.407, 13.78], [11.757, 9.044, 1.783], [5.218, 0.453, 5.85], [9.239, 10.482, 3.9], [13.278, 12.53, 8.967], [10.031, 11.054, 7.599], [6.458, 1.475, 13.374], [13.484, 5.431, 12.331], [9.226, 9.291, 9.602], [9.888, 3.7, 2.845], [7.511, 9.159, 3.047], [9.865, 11.861, 2.114], [8.88, 3.302, 0.729], [4.709, 9.46, 3.809], [8.396, 3.689, 9.183], [9.309, 6.557, 1.56]], "Te": [[8.056, 5.079, 7.132], [13.069, 10.67, 10.606], [8.237, 5.099, 11.174], [0.75, 3.139, 7.942], [2.984, 2.03, 2.382], [0.613, 5.403, 3.878], [4.718, 5.241, 8.709], [4.75, 11.497, 10.522], [1.23, 12.387, 8.359], [13.866, 1.159, 0.603], [13.925, 1.615, 4.827], [11.382, 13.114, 12.9], [7.013, 8.574, 8.636], [3.484, 5.644, 6.227], [12.043, 5.208, 6.047], [2.719, 0.069, 5.752], [6.156, 8.267, 12.801], [10.583, 2.108, 13.923], [11.923, 12.472, 6.848], [4.765, 14.198, 14.083], [2.548, 8.612, 2.862], [14.031, 3.06, 11.505], [11.292, 9.083, 4.283], [4.064, 4.376, 14.084], [9.522, 1.929, 4.573], [8.264, 11.684, 5.874], [10.558, 2.287, 8.706], [3.096, 10.588, 14.109], [1.064, 13.519, 12.449], [6.285, 7.744, 4.716], [3.929, 11.285, 5.402], [0.265, 5.866, 14.428], [14.073, 9.295, 0.885], [0.704, 8.864, 6.655], [6.103, 14.355, 3.671], [8.024, 13.021, 0.864], [11.379, 13.727, 2.788], [14.222, 11.923, 3.935], [14.099, 6.975, 10.422]]}}, "structure_relaxed_by_dft": {"cubic_cell_side_angstrom": 14.614, "positions_angstrom": {"Ge": [[5.832, 11.033, 13.415], [5.607, 3.506, 12.112], [1.918, 3.704, 10.391], [1.74, 2.804, 0.168], [0.841, 0.093, 10.07], [0.89, 5.849, 6.65], [0.343, 11.971, 1.2], [3.981, 8.014, 0.008], [1.192, 10.031, 10.158], [12.911, 13.422, 0.571], [3.34, 8.431, 7.03], [5.19, 8.869, 10.526], [3.385, 7.549, 9.415], [10.077, 3.671, 6.468], [1.984, 6.153, 10.885], [10.59, 6.309, 10.456], [13.141, 4.079, 9.162], [2.408, 11.353, 11.967], [1.513, 10.25, 4.615], [0.643, 0.372, 2.702], [2.456, 6.426, 13.325], [2.737, 0.982, 13.31], [3.651, 2.172, 11.331], [3.533, 13.48, 3.33], [1.93, 2.7, 4.87]], "S": [[12.107, 4.068, 2.358], [8.577, 5.42, 14.583], [13.161, 14.398, 9.693], [7.989, 8.32, 1.199], [10.688, 10.645, 0.599], [5.235, 2.386, 6.761], [11.419, 5.443, 12.516], [9.911, 8.446, 11.369], [10.403, 8.889, 7.822], [6.063, 13.97, 7.55], [5.949, 10.592, 2.362], [6.933, 2.095, 9.857], [3.976, 0.59, 9.734], [11.333, 7.237, 0.842], [9.494, 11.489, 9.581], [9.209, 5.791, 3.414], [7.94, 0.328, 12.406], [7.149, 2.276, 0.854]], "Si": [[5.581, 1.203, 8.5], [13.168, 4.071, 4.22], [9.483, 14.602, 13.86], [11.827, 9.173, 1.642], [5.09, 0.398, 5.933], [9.337, 10.615, 3.859], [13.51, 12.415, 9.099], [10.22, 11.017, 7.618], [6.494, 1.572, 13.483], [13.483, 5.407, 12.305], [9.255, 9.333, 9.608], [9.995, 3.876, 2.79], [7.579, 9.326, 3.026], [9.98, 12.0, 2.095], [8.946, 3.437, 0.696], [4.766, 9.549, 3.831], [8.311, 3.622, 9.168], [9.356, 6.713, 1.481]], "Te": [[7.959, 5.003, 7.093], [13.264, 10.618, 10.823], [8.258, 5.085, 11.148], [0.873, 3.114, 8.041], [2.955, 1.879, 2.412], [0.629, 5.469, 3.905], [4.707, 5.293, 8.719], [4.844, 11.526, 10.789], [1.44, 12.32, 8.656], [13.877, 1.29, 0.613], [13.926, 1.73, 4.886], [11.446, 13.333, 12.94], [6.984, 8.695, 8.671], [3.602, 5.768, 6.17], [12.055, 5.334, 6.109], [2.58, 14.598, 5.712], [6.086, 8.138, 12.855], [10.615, 2.242, 13.923], [12.295, 12.178, 6.897], [4.843, 14.341, 14.24], [2.651, 8.492, 2.962], [14.169, 3.022, 11.605], [11.359, 9.155, 4.147], [4.026, 4.476, 14.255], [9.616, 2.076, 4.492], [8.512, 11.822, 5.9], [10.408, 2.255, 8.628], [3.262, 10.658, 14.404], [1.08, 13.597, 12.64], [6.42, 7.905, 4.741], [3.868, 11.341, 5.383], [0.086, 5.986, 14.41], [14.181, 9.435, 0.787], [0.686, 8.805, 6.673], [6.073, 14.425, 3.773], [8.134, 13.232, 0.93], [11.495, 13.862, 2.771], [14.388, 11.97, 3.884], [14.114, 6.749, 10.221]]}}, "run_times": ["melt and quench on a learned NEP in LAMMPS, and an anneal on PET-MAD-S 1.6, 6 runs (100 atoms): 792 to 859 s each on 4 vCPUs (Intel Xeon).", "r²SCAN+rVV10 relaxation in VASP, 6 runs (100 atoms): 641 to 2,572 s each on 16 vCPUs (AMD EPYC).", "r²SCAN response to a field in VASP, 4 runs (100 atoms): 2,059 to 3,587 s each on 16 vCPUs (AMD EPYC).", "r²SCAN+rVV10 force constants in VASP, 4 runs (100 atoms): 599 to 896 s each on 16 vCPUs (AMD EPYC, Intel Xeon).", "r²SCAN+rVV10 elastic constants in VASP, 6 runs (100 atoms): 1,021 to 1,768 s each on 16 vCPUs (AMD EPYC).", "HSE06 levels in VASP, 4 runs (100 atoms): 138 to 273 s each on 16 vCPUs (AMD EPYC).", "r²SCAN optical spectrum in VASP, 4 runs (100 atoms): 660 to 1,052 s each on 16 vCPUs (AMD EPYC)."]}